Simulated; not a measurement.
{"formula": "InGaP2", "space_group": "P-4m2", "property": "piezoelectric response", "method": {"name": "r²SCAN, from the Berry phases and stresses of strained cells, the Born charges and the vibrations at Γ, at 0 K", "program": "dft", "known_error": "In our tests of r²SCAN on three crystals like wurtzite, d₃₃ was 2 to 20% from the measured one, and a soft crystal's coefficients, or those whose electrons' and atoms' parts largely cancel, can be much further off."}, "notes": ["The coefficients are the independent ones of one domain, in Voigt's notation, with x along a and y in the plane of a and b. e is for a held strain, and d for a free crystal.", "The remaining notes are on the crystal's structure and ground state.", "The gap in r²SCAN is typically 20 to 30% too narrow, by our tests."], "caution": "Some of these results are doubtful; see the notes after them.", "values": {"largest_longitudinal_e_C_per_m2": 0.08, "largest_longitudinal_d_pC_per_N": 0.7, "largest_shear_d_pC_per_N": 1.6, "size_of_hydrostatic_d_pC_per_N": 0.0, "largest_longitudinal_g_mV_m_per_N": 6.7, "largest_thickness_coupling_k2_percent": 0.0, "largest_shear_thickness_coupling_k2_percent": 0.1, "largest_clamped_film_e31f_C_per_m2": 0.09, "largest_harvesting_figure_GPa": 0.1, "e_C_per_m2": {"e15": 0.06, "e31": 0.09}, "d_pC_per_N": {"d15": 1.1, "d31": 0.8}, "elastic_constants_GPa": {"C11": 142, "C12": 29.3, "C13": 57.3, "C33": 119, "C44": 55.8, "C66": 29.2}}, "structure": {"cell": {"a": 4.002, "c": 5.718}, "sites": [["In", "1a", 0, 0, 0], ["Ga", "1c", 0.5, 0.5, 0.5], ["P", "2g", 0, 0.5, 0.2714]], "relaxed_in": "r²SCAN", "starting_structure": "an ordered model of a disordered alloy, made by putting other elements into a structure from the Materials Project or the Crystallography Open Database and relaxing it with the learned potential PET-OMat"}, "ground_state": {"method": "r²SCAN", "program": "dft", "energy_above_hull_meV_per_atom": 29, "magnetic_order": "none"}, "notes_on_the_results": {"notes": ["The longitudinal e is largest in size along (x, y, z) = (0.82, 0.00, 0.58), at +0.08 C/m². Of that, +0.92 comes from the electrons with the atoms held, and −0.84 from the atoms' shifts, to which the vibration at 320 cm⁻¹ (78% P and 14% In, by kinetic energy) gives −0.49.", "A plate's most nearly longitudinal thickness vibration has a coupling k² of under 0.1%, however the plate is cut. A shear thickness vibration's k² is up to 0.1%, with the normal along (x, y, z) = (0.50, 0.50, 0.71). Its motion is along (x, y, z) = (0.71, −0.71, 0.00), with an e of 0.08 C/m² in size and a stiffness at zero field of 56.2 GPa. The static permittivity along that normal is 12.3.", "In a film that its substrate holds in the plane, the transverse coefficient e₃₁,f, which is the charge on its faces for a stretch in the plane, is up to 0.09 C/m² in size, with the film's normal along c. With that normal, e₃₁,f is −0.09 C/m² for a stretch along (x, y, z) = (0.00, 1.00, 0.00), against +0.09 for one across that. Of the −0.09, −0.79 comes from the electrons with the atoms held, and +0.70 from the atoms' shifts, to which the vibration at 330 cm⁻¹ (72% P and 21% Ga, by kinetic energy) gives +0.66. The harvesting figure e₃₁,f²/ε is up to 0.1 GPa, with the normal along c, where the film's relative permittivity is 12.2.", "In size, the largest longitudinal d is 0.7 pC/N, along (x, y, z) = (0.82, 0.00, 0.58). The largest voltage coefficient g of a plate with electrodes on its faces, which is d over the free crystal's permittivity, both along its normal, is 6.7 mV m/N, along (x, y, z) = (0.81, 0.00, 0.58). The largest shear coefficient of any cut is 1.6 pC/N in size, with the field along c, and the shear in the plane normal to the field. The crystal isn't polar, so an equal pressure on all sides gives no polarisation.", "No total e here reaches 0.1 C/m², and two programs' values can differ by 0.02 C/m², so e and the figures that follow from it are rough.", "The remaining notes are on the crystal's structure and ground state.", "Another structure of this formula, one from Alexandria in space group I-42d, lies 17 meV per atom below the crystal."]}, "run_times": {"this_property": ["r²SCAN DFPT Γ-point phonons, permittivity and Born charges with their ground state (4 atoms, 256 k-points, 864-point k-mesh for the density and further k-points of its own for the field's response): 58 s on 4 vCPUs (Intel Xeon 6975P-C).", "r²SCAN single point with Berry-phase polarisation, 5 runs (4 atoms, 384 k-points): 10 to 19 s each on 4 vCPUs (AMD EPYC), summing to 69 s.", "Together these used 8.5 vCPU-minutes."]}}